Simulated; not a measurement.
{"formula": "Mg2Ir3Sb", "space_group": "P-3m1", "property": "pair of antisites", "of": {"defect": "Mg and Sb on each other's sites", "charge": 0}, "method": {"name": "r²SCAN supercell, relaxed in a fixed cell", "program": "dft", "known_error": "It wasn't checked against measurement; in our tests larger cells changed it by up to 0.52 eV, and may change it by more where the two atoms aren't neighbours or leave their sites."}, "notes": ["Two nearby atoms of unlike elements, from among Ir, Mg and Sb, were exchanged in a supercell of 54 atoms that repeats every 9.4 Å, and all atoms were relaxed in the fixed cell.", "An element's sites are numbered in the order in which the structure lists them.", "The values leave out spin–orbit coupling."], "structure": {"cell": {"a": 4.436, "c": 5.412}, "sites": [["Mg", "2d", "1/3", "2/3", 0.1504], ["Ir", "1a", 0, 0, 0], ["Ir", "2d", "1/3", "2/3", 0.6579], ["Sb", "1b", 0, 0, 0.5]], "relaxed_in": "r²SCAN", "starting_structure": "a calculated one from the Open Quantum Materials Database"}, "values": {"energy_to_exchange_two_nearby_atoms_eV": 0.69}, "ground_state": {"method": "r²SCAN", "program": "dft", "energy_above_hull_meV_per_atom": 50, "magnetic_order": "none"}, "notes_on_the_results": {"notes": ["The cheapest pair is Mg–Sb (3.18 Å), whose exchange takes 0.69 eV.", "The mean distance to the atoms that were nearest to each site goes from 2.72 to 2.70 Å with Sb on Mg's site (8 Ir, which end at 2.63 to 2.79 Å) and from 2.70 to 2.73 Å with Mg on Sb's site (8 Ir).", "A learned potential (PET-OMat) gave DFT its first guess, and found no other low minimum by pushing the atoms around this pair, leaving aside any in which it goes back. Further pairs were relaxed only with that potential, which puts Ir2–Mg (2.67 Å), Ir1–Sb (2.71 Å), Ir1–Mg (2.69 Å) and 3 more higher, though it can misrank them."]}, "run_times": {"this_property": ["The learned potential PET-OMat, relaxations of a supercell with an antisite pair (54 atoms, 7 defect positions): 27 s on 16 vCPUs (AMD EPYC).", "r²SCAN relaxation in a fixed cell, 2 runs (54 atoms, 3×3×3 k-mesh, 4 steps): 30 to 44 s each on 16 vCPUs (AMD EPYC).", "r²SCAN single point, 3 runs (54 atoms): from 75 s (3×3×3 k-mesh, spin-polarised) to 5.1 min (196 k-points) on 16 vCPUs, summing to 7.7 min.", "r²SCAN single point, 2 runs (6 atoms): 9 s (243 k-points) and 18 s (1,764 k-points) on 4 vCPUs (Intel Xeon).", "Together these used 2.5 vCPU-hours.", "Its runs, timed or not, include those on the perfect crystal."]}}